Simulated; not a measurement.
{"title": "Si₂H₆(g) → SiH₃* + SiH₃*, at two bonded surface atoms (bare Ga and bare N) on GaN(11-20)", "sort": "dissociative adsorption", "process": "epitaxy on GaN from the vapour, or its doping, pretreatment or contamination", "equation": "Si₂H₆(g) → SiH₃* + SiH₃*", "surface": "GaN(11-20): the unreconstructed a-plane. It is clean. The site is two bonded surface atoms (Ga and N), which are bare. In the equation, * marks a group on the surface.", "molecules": ["disilane"], "series": [{"series": "dissociative adsorption, as the reaction changes (crystal: GaN; face: (11-20); cover of the other sites: none; at two bonded surface atoms (bare Ga and bare N))", "what_changes": "the reaction", "here": "Si₂H₆(g) → SiH₃* + SiH₃*"}, {"series": "dissociative adsorption, as the face changes (reaction: Si₂H₆(g) → SiH₃* + SiH₃*; crystal: GaN; cover of the other sites: none)", "what_changes": "the face", "here": "(11-20), at two bonded surface atoms (bare Ga and bare N)"}, {"series": "dissociative adsorption, as the crystal changes (reaction: Si₂H₆(g) → SiH₃* + SiH₃*; face: (11-20); cover of the other sites: none; site: two bonded surface atoms)", "what_changes": "the crystal", "here": "GaN, at two bonded surface atoms (bare Ga and bare N)"}], "method": {"slab": "The slab has 5 atomic layers, and was built at the bulk's r²SCAN+rVV10 lattice constants. Its lowest layer is held, as is the underside's ending of H. The top's reconstruction and cover were chosen, and weren't tested against others. For this record DFT relaxed all but the 32 held atoms of the slab's 96 (Ga₄₀N₄₀H₁₆), in a periodic cell of 11.01 by 10.35 Å at 90° (1.14 nm²) that is 22.5 Å high. Any DFT that went into making the slab beforehand, as for its lattice constants, was done in our DFT code, another plane-wave PAW code.", "dft": "Plane-wave PAW DFT in VASP 6.6.1, with a cutoff of 500 eV, a 2×2 mesh of k-points shifted from Γ by 0.5 and 0.5 of a step, Gaussian smearing of 0.02 eV and a dipole correction. Each gas is one molecule in a box, at the same cutoff. The PAW datasets are VASP's Ga_d, H_GW, N_GW_new and Si, whose projectors are applied in real space on slabs. Structures were converged on r²SCAN+rVV10's own forces, to 0.03 eV/Å unless a doubt says otherwise, by our optimiser, in which a learned potential only chooses the next point. Each energy is then a single point from a fresh start, with its total moment held at a whole number. Where a closed shell on a slab had orbitals that polarise easily, or a narrow gap, a start with opposed moments was tried too, and a triplet if that won, if the gap was narrow or, in r²SCAN+rVV10, if one atom had filled and empty levels close together. A molecule with a small gap was tried at other total moments. Other methods began from r²SCAN+rVV10's moments, and on a slab kept an open shell's total. The lowest state is given, and that search can miss a lower one. The values in HSE06-D3(BJ), rev-vdW-DF2 and RPBE are such single points on r²SCAN+rVV10's structures, and not those methods' own minima or saddles. RPBE has no dispersion term, so can put a state that dispersion binds, as it does a large adsorbed molecule, far too high. Short launches in RPBE start each run, seed its spins, and print the charges of r²SCAN+rVV10's orbitals, which they then hold still. Their energies and forces, of which VASP can warn, aren't used.", "search": "Paths were searched with the potential PET-MAD (PET-MAD-S 1.6, learned from r²SCAN without spin), with D3(BJ) added. From 2 choices of reacting atoms it relaxed 240 poses with the bonds half made, tried to climb from 21 of them to saddles, and drove the bonds from 78 other starts, and found 0 paths. The choices were of these sorts: SiH₃ goes to the Ga atom and SiH₃ to the N atom; SiH₃ goes to the N atom and SiH₃ to the Ga atom. A path, or another reaction altogether, may exist.", "zero_point_terms": "They are harmonic, from the vibrations of 14 atoms at and around the reacting bonds, with all the others held. Each is for r²SCAN+rVV10's own states, and needn't suit a method whose value is between others. DFT's are from central differences of 0.03 Å, which soften the turning of an X–H, so that a free H₂'s or HF's reads up to about 200i cm⁻¹. "}, "known_errors": ["This sort of step missed our check against measurements. Against 3 measured activation energies of hydrides' and HCl's sticking on Si(001) and Ge(001), with zero-point terms added and the lowest of our mechanisms for each, r²SCAN+rVV10 was off by 0.33 eV on average (98% of their mean size), and too low in each. On the same structures the error was 0.26 eV (77%) in HSE06-D3(BJ), 0.21 eV (62%) in rev-vdW-DF2, 0.19 eV (57%) in RPBE. An apparent activation energy of sticking is only a rough measure of the saddle's energy from the gas. These checks, and any counts of repeated searches, are from calculations in our DFT code, another code. On our DFT code's structures for 81 cases, VASP's barriers and energies differed from that code's by a mean 0.016 eV in r²SCAN+rVV10 (1.4% of their mean size), by 0.009 eV or less in HSE06-D3(BJ) and RPBE (under 1%), and by 0.031 eV in rev-vdW-DF2 (3%). In the 38 quickest of 64 cases that were repeated whole, r²SCAN+rVV10's values differed by a median 0.013 eV (1%). But three of those searches ended with another path or site, and had values up to fourfold, or 1.5 eV, apart.", "In 94 random steps of this kind, a second search with two to four times the tries found a path more than 0.1 eV lower, or one with no barrier, in 6, where barriers averaged 1.0 eV. Six slower ones hadn't ended, and neither search can find a mechanism that wasn't among its routes.", "In our DFT code, a finer k-mesh moved barriers and reaction energies by under 0.01 eV on average (under 1%), and by 0.17 eV at most.", "Energies are electronic ones, extrapolated to no smearing, with no zero-point, thermal or entropy terms and no spin–orbit coupling. They hold for this slab and coverage, and the slab's size wasn't varied for this case."], "reacting_bonds": {"where_the_product's_search_began": "SiH₃ goes to the N atom and SiH₃ to the Ga atom", "bonds_to_form": ["Si97–N7", "Si98–Ga10"], "bonds_to_break": ["Si97–Si98"]}, "outcome": "No path for this step was found, so the barrier is unknown. One search ended thus: “The search with the potential found no path.” The product is the lowest that a separate search with the potential found, relaxed by DFT.", "values": [{"quantity": "barrier", "definition": "No path was found.", "eV": null}, {"quantity": "reaction energy", "definition": "The energy of the surface after the step less that of the reactants apart. It's negative where the step releases energy.", "eV": {"r²SCAN+rVV10": -2.35, "HSE06-D3(BJ)": -2.5, "rev-vdW-DF2": -2.12, "RPBE": -0.97}, "agreement": "The slab's 3 methods with dispersion agree on the sign, and span 0.38 eV, or 16% of r²SCAN+rVV10's value. RPBE, without dispersion, has the same sign as r²SCAN+rVV10.", "zero_point_term_to_add_eV": {"r²SCAN+rVV10": 0.06}}], "notes": ["HSE06-D3(BJ)'s exact exchange is on VASP's coarser grid (PRECFOCK = Fast). "], "states": {"about": "All of these are r²SCAN+rVV10's, unless a key names another method. An atom's number is its place in the cell, and a bonded neighbour is any atom within about 1.3 times the sum of the covalent radii, which at a saddle can be a mere contact. Energies count from the surface before the step, with any arriving gas far away. Stiff vibrations are the harmonic ones above 1300 cm⁻¹, of the atoms around the reacting bonds alone. A slab's gap and edges are those of the whole thin slab at its k-points, surface states and underside included, so they aren't the material's own. Those points omit Γ, so they can overstate even the slab's gap, and serve only to compare states. Where a molecule has no bound empty level, its LUMO is a state of its box. The dipole is the whole cell's, and is positive where its positive end is on top. Bader's charges are from VASP's smooth valence density, in basins that critic2 found, and in tests lay up to 0.23 e from those of our DFT code (about 6% of Si's, and 10% of H's). ", "in_order": [{"state": "the surface before the step", "is": "a minimum", "bonded_neighbours_Å": {"N7": "Ga5 1.84, Ga10 1.86, Ga25 1.92", "Ga10": "N12 1.84, N7 1.86, N24 1.92"}, "bader_charges_e": {"N7": -1.52, "Ga10": 1.51}, "gap_eV": {"r²SCAN+rVV10": 3.1, "HSE06-D3(BJ)": 3.96}, "band_edges_from_the_vacuum_eV": {"r²SCAN+rVV10": {"highest_filled": -6.22, "lowest_empty": -3.12}, "HSE06-D3(BJ)": {"highest_filled": -6.66, "lowest_empty": -2.7}}, "dipole_e_Å": 0.04}, {"state": "the arriving gas", "is": "a molecule of Si₂H₆", "lengths_Å": {"Si97–Si98": 2.33}, "stiff_vibrations_per_cm": [2206, 2213, 2216, 2217, 2226, 2227], "bonded_neighbours_Å": {"Si97": "H102 1.48, H103 1.48, H104 1.48, Si98 2.33", "Si98": "H101 1.48, H99 1.48, H100 1.48, Si97 2.33"}, "bader_charges_e": {"Si97": 1.92, "Si98": 1.92}, "homo_lumo_gap_eV": {"r²SCAN+rVV10": 7.19, "HSE06-D3(BJ)": 7.48}}, {"state": "the surface after the step", "is": "a minimum", "energy_eV": -2.35, "lengths_Å": {"Si97–N7": 1.72, "Si98–Ga10": 2.41, "Si97–Si98": 4.14}, "stiff_vibrations_per_cm": [2013, 2035, 2063, 2164, 2184, 2243], "bonded_neighbours_Å": {"N7": "Si97 1.72, Ga5 1.90, Ga25 2.01, Ga10 2.17", "Ga10": "N12 1.88, N24 1.99, N7 2.17, Si98 2.41", "Si97": "H103 1.48, H104 1.51, H102 1.51, N7 1.72", "Si98": "H101 1.49, H99 1.49, H100 1.50, Ga10 2.41"}, "bader_charges_e": {"N7": -1.86, "Ga10": 1.18, "Si97": 2.74, "Si98": 1.84, "sum over the atoms from the gas": 0.68}, "gap_eV": {"r²SCAN+rVV10": 2.64, "HSE06-D3(BJ)": 3.48}, "band_edges_from_the_vacuum_eV": {"r²SCAN+rVV10": {"highest_filled": -5.69, "lowest_empty": -3.05}, "HSE06-D3(BJ)": {"highest_filled": -6.14, "lowest_empty": -2.66}}, "dipole_e_Å": 0.1}]}, "structures": {"about": "Positions in Å of the reacting groups and the atoms that hold them, with the vacuum along +z. The slab is periodic in its plane, so two bonded atoms may be printed a cell apart. The minima and saddles are r²SCAN+rVV10's.", "the surface before the step": "Ga5 4.77 2.74 13.46; N7 4.56 4.55 13.67; Ga10 6.24 5.33 13.46; N12 6.44 7.14 13.67; N24 7.33 4.56 12.08; Ga25 3.65 5.20 12.11", "the surface after the step": "Ga5 4.75 2.68 13.44; N7 4.54 4.55 13.71; Ga10 6.61 5.22 13.82; N12 6.43 7.09 13.66; N24 7.32 4.56 12.09; Ga25 3.66 5.22 12.03; Si97 3.69 5.15 15.09; Si98 7.65 4.03 15.65; H99 6.64 3.39 16.54; H100 8.54 2.91 15.20; H101 8.48 4.91 16.51; H102 2.22 4.82 15.03; H103 4.21 4.65 16.38; H104 3.75 6.65 15.09"}, "run_times": ["relaxations with the learned potential PET-MAD and D3(BJ) (96 atoms): 31 s on 8 vCPUs (Intel Xeon).", "search for the step's paths with the learned potential PET-MAD and D3(BJ), 2 runs (104 atoms): 4,124 to 7,582 s each on 16 vCPUs (AMD EPYC).", "search for the lowest product with the learned potential PET-MAD and D3(BJ) (104 atoms): 233 s on 16 vCPUs (Intel Xeon).", "r²SCAN+rVV10 relaxation in VASP, with the learned potential PET-MAD choosing the steps, 2 runs (96 to 104 atoms): 669 to 1,385 s each on 32 vCPUs (AMD EPYC, Intel Xeon).", "r²SCAN+rVV10 single point in VASP, after a rough start in RPBE, 2 runs (96 to 104 atoms): 461 to 476 s each on 32 vCPUs (AMD EPYC).", "r²SCAN+rVV10 relaxation of a molecule in VASP, with the learned potential PET-MAD choosing the steps (8 atoms): 123 s on 8 vCPUs (AMD EPYC).", "r²SCAN+rVV10 single point of a molecule in VASP, after a rough start in RPBE (8 atoms): 136 s on 8 vCPUs (AMD EPYC).", "rev-vdW-DF2 single point of a molecule in VASP, after a rough start in RPBE (8 atoms): 43 s on 8 vCPUs (AMD EPYC).", "RPBE single point of a molecule in VASP, after a rough start in RPBE (8 atoms): 23 s on 8 vCPUs (AMD EPYC).", "HSE06-D3(BJ) single point of a molecule in VASP, after a rough start in RPBE (8 atoms): 31 s on 8 vCPUs (AMD EPYC).", "rev-vdW-DF2 single point in VASP, after a rough start in RPBE, 2 runs (96 to 104 atoms): 256 to 404 s each on 32 vCPUs (AMD EPYC).", "RPBE single point in VASP, after a rough start in RPBE, 2 runs (96 to 104 atoms): 241 to 316 s each on 32 vCPUs (AMD EPYC, Intel Xeon).", "HSE06-D3(BJ) single point in VASP, after a rough start in RPBE, 2 runs (96 to 104 atoms): 4,453 to 6,902 s each on 32 vCPUs (AMD EPYC).", "r²SCAN+rVV10 force constants by finite differences in VASP, 2 runs (96 to 104 atoms): 8,329 to 12,749 s each on 32 vCPUs (AMD EPYC).", "r²SCAN+rVV10 force constants by finite differences in VASP (8 atoms): 1,720 s on 8 vCPUs (AMD EPYC)."]}